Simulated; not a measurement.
{"formula": "Cd4TeSe3", "space_group": "P-43m", "property": "point defect", "of": {"defect": "interstitial H"}, "method": {"name": "HSE06 supercell at one k-point, with the atoms relaxed from where r²SCAN+rVV10 left them after a search in PBEsol, and corrected for its size, with r²SCAN+rVV10's changes of energy in a larger supercell of 96 atoms", "program": "VASP 6.6.1, with our DFT code for the band gap and the permittivities, and pydefect 0.10.1 for the correction", "known_error": "Hydrogen's levels were 0.09 eV from measured ones on average in eight semiconductors; those tests had no larger supercell and no relaxation in the hybrid."}, "notes": ["Charges from +1 to −1 were calculated, in a supercell of 48 atoms whose images lie 10.7 Å apart. There, at one mean-value k-point, away from Γ, VASP relaxed 15 defect structures with PBEsol, and then, with r²SCAN+rVV10, the best at each charge that the defect held. A relaxation stops, often at its first step in the second functional, once it is predicted to gain under 4 meV more in the first or 8 meV in the second, and that gain is counted. One that runs out of steps may have up to 50 meV left. The size correction (after Kumagai and Oba) uses a static permittivity of 10.2.", "Only its likeliest places were calculated, so a lower one may have been missed. Only the nearest neighbours are listed, so longer bonds may be left out.", "A shallow level's depth isn't the hybrid's own, since the model takes its mass and permittivity from the study in r²SCAN.", "The remaining notes are on the crystal's structure and ground state.", "Without spin–orbit coupling, a narrow gap in r²SCAN+rVV10 of a compound of Sb, Te, Hg or Tl can be too wide as well as too narrow.", "With spin–orbit coupling a gap in r²SCAN+rVV10 is usually too narrow, so it needn't be nearer the real one than the gap without."], "caution": "Some of these results are doubtful; see the notes after them.", "structure": {"cell": {"a": 6.206}, "sites": [["Cd", "4e", 0.2589, 0.2589, 0.2589], ["Te", "1a", 0, 0, 0], ["Se", "3c", 0, 0.5, 0.5]], "relaxed_in": "r²SCAN+rVV10", "starting_structure": "an ordered model of a disordered alloy, made by putting other elements into a structure from the Materials Project or the Crystallography Open Database and relaxing it with the learned potential PET-OMat"}, "values": {"host_band_gap_eV": 1.42, "stable_charges": [1, 0], "transition_levels": [{"charges": "+1/0", "above_valence_band_eV": 1.41, "below_conduction_band_eV": 0.01, "kind": "shallow donor"}]}, "ground_state": {"method": "r²SCAN+rVV10", "program": "our DFT code", "energy_above_hull_meV_per_atom": 11, "magnetic_order": "none"}, "notes_on_the_results": {"notes": ["VASP then relaxed the perfect cell and three of the defect's structures in HSE06, on the same lattice but without dispersion forces. The perfect cell's atoms moved by up to 0.01 Å, which gained 0.00 eV, and the defect's structures were given the same moves beforehand. The valence-band top is the perfect cell's highest level, moved by r²SCAN's step from its k-point to the true top. The gap of 1.42 eV is HSE06's by our DFT code on r²SCAN's structure, plus the 0.02 eV by which relaxing widened it at the cell's k-point. These values leave out spin–orbit coupling, which narrows the ground state's gap by 0.16 eV.", "With r²SCAN+rVV10, VASP also relaxed the states that are stable or nearly so in a larger supercell, of 96 atoms whose images lie 15.2 Å apart, and corrected them likewise. That changed their energies by −0.01 eV at +1, −0.08 eV at 0 and −0.02 eV at −1. HSE06 wasn't run in that cell, and its energies at those charges are given the same changes.", "As the Fermi level rises through the gap, the defect's charge goes from +1 to 0. (+1/0) is shallow: no deeper state of its electron was found, and a hydrogen-like model with a calculated band mass of 0.11 free-electron masses binds it by roughly 0.014 eV. No negative state was found to be stable in the gap (though the crossing (+1/−1) lies only 0.04 eV inside the conduction band).", "Counting from the valence-band top, the study from r²SCAN+rVV10's energies, in HSE06's gap of 1.40 eV on r²SCAN's structure, has (+1/−1) at 1.25 eV.", "At a charge of +1, it has 1 Se at 1.48 Å, and one Cd atom has moved 0.8 Å away from it.", "At a charge of −1 it can rearrange, but the best such structure that was found misses being stable by 0.10 eV where it comes nearest: it has 3 Cd at 2.11 to 2.15 Å.", "The defect's own relaxation in HSE06 gained 0.01 eV at +1, 0.00 eV at 0 and 0.00 eV at −1.", "From H₂ gas at 1000 K and 1 bar, whatever else that would form, H⁺ costs 0.56 eV with the Fermi level at the valence-band top.", "Another form of this crystal is 3 meV per atom lower, so this one may be unstable to a distortion that this supercell can't hold."]}, "run_times": {"this_property": ["Our DFT code, r²SCAN single point, 2 runs (8 atoms): 8 s (54 k-points) and 12 s (256 k-points) on 4 vCPUs (AMD EPYC).", "Our DFT code, r²SCAN single point with band energies, 3 runs (8 atoms, 5×5×5 k-mesh): from 9 s (bands at 2 k-points) to 17 s (bands at 36 k-points) on 4 vCPUs (AMD EPYC), summing to 36 s.", "Our DFT code, HSE06 single point with band energies (8 atoms, 54 k-points, bands at 1 k-point): 26 s on 16 vCPUs (AMD EPYC).", "Our DFT code, r²SCAN DFPT Γ-point phonons, permittivity and Born charges with their ground state (8 atoms, 5×5×5 k-mesh, 7×7×7 k-mesh for the density and further k-points of its own for the field's response): 76 s on 16 vCPUs (AMD EPYC).", "pydefect, finite-size charge corrections, 20 runs: 2 to 5 s each on 4 vCPUs, summing to 48 s.", "Its runs, timed or not, include those on the perfect crystal, and the semilocal search for the defect's structures."]}}